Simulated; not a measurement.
{"formula": "SrSc2O4", "space_group": "Pnma", "property": "point defect", "of": {"defect": "interstitial O"}, "method": {"name": "r²SCAN supercell at one k-point, searched from several starting structures in PBEsol, corrected for its size, and set against HSE06's band edges", "program": "VASP 6.6.1, with our DFT code for the band edges and the permittivity, and pydefect 0.10.1 for the correction"}, "notes": ["Charges from 0 to −2 were calculated, in a supercell of 84 atoms whose images lie 9.6 Å apart. There, at one mean-value k-point, away from Γ, VASP relaxed nine defect structures with PBEsol, and then, with r²SCAN, the best at each charge that the defect held. A relaxation stops, often at its first step in the second functional, once it is predicted to gain under 4 meV more in the first or 8 meV in the second, and that gain is counted. One that runs out of steps may have up to 50 meV left. The size correction (after Kumagai and Oba) uses a static permittivity of 16 to 21 by axis.", "The remaining notes are on the crystal's structure and ground state.", "The gap in r²SCAN is typically 20 to 30% too narrow, by our tests."], "caution": "The crystal's structure or ground state is in some doubt; see the notes after the results.", "structure": {"cell": {"a": 9.696, "b": 3.186, "c": 11.295}, "sites": [["Sr", "4c", 0.2447, 0.25, 0.1537], ["Sc", "4c", 0.0697, 0.25, 0.39], ["Sc", "4c", 0.0787, 0.25, 0.8939], ["O", "4c", 0.0745, 0.25, 0.5737], ["O", "4c", 0.2925, 0.25, 0.8403], ["O", "4c", 0.3835, 0.25, 0.5205], ["O", "4c", 0.4782, 0.25, 0.2834]], "relaxed_in": "r²SCAN", "starting_structure": "a calculated one from the Alexandria database"}, "values": {"host_band_gap_eV": 5.15, "stable_charges": [0, -2], "further_charges_may_be_stable": true, "transition_levels": [{"charges": "0/-2", "above_valence_band_eV": 2.78, "below_conduction_band_eV": 2.38}], "formation_energy_with_fermi_level_at_valence_band_top_eV": {"0": 2.25, "-1": 5.07, "-2": 7.8}, "formation_energy_with_fermi_level_in_mid_gap_eV": 2.25, "growth_for_these_energies": {"favours_the_defect": "most", "chemical_potentials_from_elements_at_0_K_eV": {"O": -1.1}, "in_equilibrium_with": ["O₂ gas at 1000 K and 1 bar"]}, "opposite_growth": {"chemical_potentials_from_elements_at_0_K_eV": {"O": -6.24}, "in_equilibrium_with": ["elemental Sr", "solid Sc₂O₃ from the Materials Project"], "adds_to_formation_energy_eV": 5.14}, "capture_of_a_carrier": {"charge_before": -2, "captures": "hole", "zero_phonon_line_eV": 2.74, "relaxation_energy_eV": 1.44, "mean_phonon_energy_meV": 47, "huang_rhys_factor": 30.4, "classical_barrier_to_nonradiative_capture_eV": 0.29, "emission_peak_if_radiative_eV": 1.3, "emission_width_at_300_K_eV": 0.72}}, "ground_state": {"method": "r²SCAN", "program": "our DFT code", "energy_above_hull_meV_per_atom": 0, "magnetic_order": "none"}, "notes_on_the_results": {"notes": ["Aligned by the mean electrostatic potential, HSE06's valence-band top lies 0.71 eV below r²SCAN's, and its conduction-band bottom 0.43 eV above r²SCAN's, whose gap is 4.01 eV with the supercell's settings. Unless it is said below, a deep level stays put while those edges move, so its depth changes by that edge's shift.", "The level (0/−2) takes more than one electron at once, but there the charge −1 lies 0.04 eV higher, so near that a negative U isn't shown.", "At a charge of −2, it has 3 Sc at 2.18 Å, 3 O at 2.31 to 2.42 Å and 2 Sr at 2.36 Å, and one O atom has moved 1.1 Å away from it. At a charge of 0, it has 1 O at 1.47 Å.", "From its element at 0 K, whatever else that would form, it costs 1.10 eV less.", "At a charge of −2 the defect can capture a hole from the valence-band top, which frees 2.74 eV. The atoms then move, by 3.2 amu^½ Å in mass-weighted distance, and give 1.44 eV to phonons, so the emission peaks at 1.30 eV. Of that relaxation, 0.34 eV is the correction for the cell's size, mostly for the ions' polarisation beyond it. The motion and its forces are only those within the cell. By the forces that set off that motion, the phonons' mean energy is 47 meV, and so the Huang–Rhys factor is 30. That makes the band 0.62 eV wide at half its height in the cold, and 0.72 eV at 300 K. The two states' parabolas cross 0.29 eV up, which is the classical barrier to capture without light. Any error in HSE06's gap passes into these energies. This capture is at the level (−1/−2), 2.74 eV above the valence-band top and 2.41 eV below the conduction-band bottom. That isn't among the levels above, since the state at a charge of −1 misses being stable by 0.04 eV where it comes nearest. In that state, with one unpaired electron and 87% of the atoms' spin on two O, it has 1 O at 1.96 Å, 2 Sc at 2.17 Å and 2 Sr at 2.36 Å, and one O atom has moved 1.1 Å away from it. Stiff modes rule the phonons' mean energy, so the Huang–Rhys factor is a lower bound. The hole is taken from its band's edge, though by this method it first traps itself in this crystal, by 0.41 eV, which would lower the zero-phonon line by as much. In our tests in GaN, this method's emission peaks were 0.15 to 0.9 eV too low.", "No run was made at a positive charge, since the search stops where PBEsol shows no level of the defect's own for more holes, so such a state isn't ruled out.", "O₂ is taken as no richer than at 1000 K and 1 bar, and all else is at 0 K. With the Fermi level less than 1.25 eV below the conduction-band bottom its energy is below zero, so it would form until it had pushed the Fermi level back.", "Each charge's spin was chosen at a k-point that splits degenerate levels, and in PBEsol unless another came close there, so a higher one may be the true one. Only its likeliest places were calculated, so a lower one may have been missed. Only the nearest neighbours are listed, so longer bonds may be left out. HSE06 often makes so wide a gap too narrow, by a few tenths of an eV or, in the widest, by over 2 eV, so levels may lie further from one edge or both than is given, and one just inside the true gap may be missed. The edges' error also passes into the formation energies of charged states, and of those with a shallow or localised carrier.", "The remaining notes are on the crystal's structure and ground state.", "Only estimates put some other structures of this formula higher, so one may still be lower. They rest partly on a stored DFT result in ABINIT's r²SCAN, shifted by a fit to the scale of our DFT code's r²SCAN, and partly on a structure that a learned potential relaxed, and DFT didn't."], "on_the_method": {"known_error": "This sort of defect wasn't checked systematically, but donors' levels deeper than 0.1 eV were 0.4 eV from measured ones on average, and anion vacancies' 0.6 eV; formation energies were 0.5 eV off for Schottky and Frenkel pairs, nearly all in halides, and a like calculation of neutral oxygen vacancies was 0.8 eV off."}}, "run_times": {"this_property": ["Our DFT code, r²SCAN single point (28 atoms, 24 k-points): 12 s on 4 vCPUs (AMD EPYC).", "Our DFT code, HSE06 single point with band energies (28 atoms, 24 k-points, bands at 1 k-point): 1.9 min on 16 vCPUs (AMD EPYC).", "Our DFT code, r²SCAN single point with band energies (28 atoms, 81 k-points, bands at 4 k-points): 7 s on 16 vCPUs (AMD EPYC).", "Our DFT code, r²SCAN DFPT Γ-point phonons, permittivity and Born charges with their ground state (28 atoms, 24 k-points, further k-points of its own for the field's response): 60 s on 16 vCPUs (AMD EPYC).", "pydefect, finite-size charge corrections, 8 runs: 2 to 3 s each on 4 vCPUs (AMD EPYC), summing to 22 s.", "Its runs, timed or not, include those on the perfect crystal, and any on an element, but not those behind its hull of competing phases."]}}